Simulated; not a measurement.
{"material": "MoPt2Si3", "space_group": "Pmc2_1 (26)", "method": "Plane-wave PAW DFT in our DFT code, on a perfect, fully ordered crystal, which may really be disordered, or stable only at another pressure or temperature. The main method, r²SCAN, relaxed it at 0 K within its space group, and searched its primitive cell for a lower electronic or magnetic state. Its Fermi surface is in r²SCAN, PBEsol, LAK (the meta-GGA of Lebeda, Aschebrock and Kümmel), HSE06 and r²SCAN with spin–orbit coupling, all from that structure and any moments, with no further search. Spin–orbit coupling is left out unless it's named. The interpolated bands were cut into sheets at a row of energies, for a thermal mean at 295 K, and Chambers's formula was summed over the electrons' semiclassical orbits on them, without magnetic breakdown. Except in any section on phonons, the scattering isn't calculated. Every state is assumed to have either the same mean free path λ or the same relaxation time, whose size then cancels from the weak-field Hall coefficient. In r²SCAN with spin–orbit coupling the sheets are the program's coarser ones, since the run with the usual ones failed. The Hall tensors for assumed scattering in r²SCAN with spin–orbit coupling, at 295 K, and any bands' parts of them, come instead from further runs, in which our own code summed the weak-field limit of Chambers's formula over the sheets' triangles, with no orbits. Those sheets were cut at the usual accuracy.", "definitions": "The Hall tensor R is that of E = (R B) × J, and is negative for electrons. Its mean is a third of its trace. The Hall density is 1/|eR|, from that mean, and counts the carriers only for a single round pocket. ρλ is the resistivity times an equal path, and its mean is that of the mean conductivity. The Hall mobility is the size of the mean R over the mean resistivity, so in an anisotropic metal it mixes directions. It's left out where the anisotropy is extreme, or puts it above the mobility for every choice of axes. The ballistic conductance is per area of the named plane. x lies along a, y in the plane of a and b, and z at right angles to both.", "tests": "Our tests, as shares of a Hall tensor's largest component (or of 0.5e-10 m³/C, if that is more), for assumed scattering: in the main method, finer meshes and sheets moved about 4,000 metals' tensors at 0 K by a median 0.3%, about one in 100 by over 10%, and the worst by 56%. Our own sum over the triangles stands in for the orbits where the usual sheets failed, where ρλ differs over tenfold between directions, or where the tensors at 0 and 295 K lie very far apart. In PBEsol, VASP with BoltzTraP2 repeated 131 cells of up to 8 atoms within a median 2.5% for equal paths and 5% for equal times, though a tenth were over about 20% off, and the worst 73%. The finer settings moved the mean transverse magnetoresistance at 100 T nm by a median 0.3% of itself and up to 20%, where it's over 0.001%. HSE06's k-mesh is twice as coarse as the others', and neither it nor the phonons' meshes were tested.", "lab_check": "Our Hall coefficients missed their lab check, which was fixed beforehand for equal paths. In 15 nonmagnetic compounds at room temperature, two of them silicides and none an aluminide, the main method's differed from the measured ones by a median 59%, with one sign wrong, and 5 of 14 elements' signs were wrong too. For equal times the compounds' differed by 57%, with no sign wrong. With the phonons' own scattering they differed by 39%, with no sign wrong, in the 14 that gave a value. Most of the measurements are of films or were read off figures, and three doubtful ones were left out. Other studies of three of our worst misses, which we looked for only afterwards, differ from those used by up to tenfold and lie nearer to ours, so these figures may overstate our errors up to twofold.", "doubts": ["Some of these results are doubtful; see the notes after them."], "with_the_phonons'_scattering": "Its phonons weren't calculated, so its stability is unchecked too.", "Hall_coefficient_at_295_K_for_assumed_scattering_1e-10_m3_C": {"r²SCAN": {"equal_mean_free_paths": {"field along a": -3.29, "field along b": 1.32, "field along c": 1.06, "mean": -0.305}, "equal_relaxation_times": {"field along a": -6.26, "field along b": 1.53, "field along c": 1.55, "mean": -1.06}}, "PBEsol": {"equal_mean_free_paths": {"field along a": -2.93, "field along b": 1.27, "field along c": 0.296, "mean": -0.455}, "equal_relaxation_times": {"field along a": -5.96, "field along b": 1.42, "field along c": 1.1, "mean": -1.15}}, "LAK": {"equal_mean_free_paths": {"field along a": -3.56, "field along b": 1.38, "field along c": 1.41, "mean": -0.259}, "equal_relaxation_times": {"field along a": -6.41, "field along b": 1.56, "field along c": 1.78, "mean": -1.02}}, "HSE06": {"equal_mean_free_paths": {"field along a": -4.82, "field along b": 1.36, "field along c": 2.33, "mean": -0.374}, "equal_relaxation_times": {"field along a": -7.15, "field along b": 1.45, "field along c": 2.2, "mean": -1.17}}, "r²SCAN with spin–orbit coupling": {"equal_mean_free_paths": {"field along a": -3.9, "field along b": 0.698, "field along c": 1.13, "mean": -0.689}, "equal_relaxation_times": {"field along a": -7.39, "field along b": 0.926, "field along c": 1.38, "mean": -1.7}}}, "its_mean_for_equal_paths": {"sign": "All 5 methods with a value have it negative, though they share that assumption.", "range_across_methods_1e-10_m3_C": 0.43, "as_percent_of_their_mean_size": 100.0}, "from_that_mean": {"PBEsol": {"sign": "as of electrons", "Hall_density_1e22_per_cm3": 13.7, "Hall_density_per_atom": 2.02, "Hall_mobility_for_each_nm_of_path_cm2_V_s": 0.183}, "r²SCAN with spin–orbit coupling": {"sign": "as of electrons", "Hall_density_1e22_per_cm3": 9.05, "Hall_density_per_atom": 1.33, "Hall_mobility_for_each_nm_of_path_cm2_V_s": 0.271}}, "by_band_in_r²SCAN_for_equal_paths": {"about": "The bands near the Fermi level, upwards in energy, but for those with next to no part. Two that a screw axis sticks together on a face of the zone count as one.", "bands": [{"percent_of_the_conductivity": 61.6, "part_of_the_mean_Hall_coefficient_1e-10_m3_C": 0.643}, {"percent_of_the_conductivity": 38.4, "part_of_the_mean_Hall_coefficient_1e-10_m3_C": -0.948}]}, "magnetoresistance": {"about": "The rise of the resistivity in a field, in % and to no finer than 0.001, for equal paths. It depends only on the field times the path. A mean is over fields and currents along x, y and z. These values have no lab check.", "transverse_mean": {"r²SCAN": {"100 T nm": 0.62, "1000 T nm": 30.0}, "PBEsol": {"100 T nm": 0.64, "1000 T nm": 31.0}, "LAK": {"100 T nm": 0.62, "1000 T nm": 29.0}, "HSE06": {"100 T nm": 0.65, "1000 T nm": 27.0}, "r²SCAN with spin–orbit coupling": {"100 T nm": 1.2, "1000 T nm": 34.0}}, "longitudinal_mean": {"r²SCAN": {"100 T nm": 0.19, "1000 T nm": 6.8}, "PBEsol": {"100 T nm": 0.21, "1000 T nm": 7.2}, "LAK": {"100 T nm": 0.18, "1000 T nm": 6.5}, "HSE06": {"100 T nm": 0.17, "1000 T nm": 6.4}, "r²SCAN with spin–orbit coupling": {"100 T nm": 0.23, "1000 T nm": 4.9}}, "in_r²SCAN_at_100_T_nm": {"field along x": {"current along x": 0.061, "current along y": 1.0, "current along z": 0.17}, "field along y": {"current along x": 0.65, "current along y": 0.4, "current along z": 0.8}, "field along z": {"current along x": 0.1, "current along y": 0.98, "current along z": 0.12}}}, "Fermi_surface": {"r²SCAN": {"rho_lambda_1e-16_ohm_m2": {"along a": 20.6, "along b": 52.0, "along c": 18.7, "mean": 24.8}, "mean_speed_1e5_m_s": 6.61, "ballistic_conductance_1e15_S_m2": {"(001)": 0.346, "(100)": 0.318, "(010)": 0.189, "(110)": 0.304, "(101)": 0.354, "(011)": 0.306, "(111)": 0.342}}, "PBEsol": {"rho_lambda_1e-16_ohm_m2": {"along a": 20.4, "along b": 53.2, "along c": 18.9, "mean": 24.8}, "mean_speed_1e5_m_s": 6.16, "ballistic_conductance_1e15_S_m2": {"(001)": 0.346, "(100)": 0.322, "(010)": 0.188, "(110)": 0.307, "(101)": 0.355, "(011)": 0.305, "(111)": 0.343}}, "LAK": {"rho_lambda_1e-16_ohm_m2": {"along a": 20.8, "along b": 49.9, "along c": 18.7, "mean": 24.7}, "mean_speed_1e5_m_s": 6.75, "ballistic_conductance_1e15_S_m2": {"(001)": 0.346, "(100)": 0.315, "(010)": 0.191, "(110)": 0.302, "(101)": 0.352, "(011)": 0.307, "(111)": 0.342}}, "HSE06": {"rho_lambda_1e-16_ohm_m2": {"along a": 20.7, "along b": 52.6, "along c": 18.9, "mean": 24.9}, "mean_speed_1e5_m_s": 7.83, "ballistic_conductance_1e15_S_m2": {"(001)": 0.341, "(100)": 0.313, "(010)": 0.182, "(110)": 0.299, "(101)": 0.354, "(011)": 0.304, "(111)": 0.342}}, "r²SCAN with spin–orbit coupling": {"rho_lambda_1e-16_ohm_m2": {"along a": 20.8, "along b": 53.1, "along c": 19.6, "mean": 25.4}, "mean_speed_1e5_m_s": 6.33, "ballistic_conductance_1e15_S_m2": {"(001)": 0.334, "(100)": 0.314, "(010)": 0.183, "(110)": 0.301, "(101)": 0.344, "(011)": 0.295, "(111)": 0.334}}}, "at_0_K": {"Hall_coefficient_1e-10_m3_C": {"r²SCAN": {"equal_mean_free_paths": {"field along a": -3.28, "field along b": 1.32, "field along c": 1.09, "mean": -0.289}, "equal_relaxation_times": {"field along a": -6.27, "field along b": 1.53, "field along c": 1.53, "mean": -1.07}}}, "largest_change_of_a_component_with_finer_meshes_and_sheets_in_r²SCAN": {"equal_mean_free_paths": {"1e-10_m3_C": 0.013, "percent_of_the_largest_component": 0.4}, "equal_relaxation_times": {"1e-10_m3_C": 0.014, "percent_of_the_largest_component": 0.2}}}, "copper_calculated_likewise": {"Hall_coefficient_at_295_K_1e-10_m3_C": {"with_the_phonons'_scattering": {"r²SCAN": -0.399, "PBEsol": -0.389, "RPBE": -0.477}, "equal_mean_free_paths": {"r²SCAN": -0.357, "PBEsol": -0.358, "LAK": -0.35, "HSE06": -0.375}, "equal_relaxation_times": {"r²SCAN": -0.452, "PBEsol": -0.453, "LAK": -0.444, "HSE06": -0.472}}, "transverse_magnetoresistance_at_100_T_nm_percent": {"r²SCAN": 0.027, "PBEsol": 0.027, "LAK": 0.027, "HSE06": 0.028}}, "structure_in_r²SCAN": {"conventional_cell": {"lengths_A": [3.4853, 9.2079, 5.5027], "angles_deg": [90.0, 90.0, 90.0]}, "primitive_vectors_A": [[3.4853, 0.0, 0.0], [0.0, 9.2079, 0.0], [0.0, 0.0, 5.5027]], "fractional_sites": [["Mo", 0.0, 0.1051, 0.9998], ["Mo", 0.0, 0.8949, 0.4998], ["Pt", 0.0, 0.2148, 0.4988], ["Pt", 0.0, 0.7852, 0.9988], ["Pt", 0.5, 0.4706, 0.5003], ["Pt", 0.5, 0.5294, 0.0003], ["Si", 0.0, 0.373, 0.1554], ["Si", 0.0, 0.627, 0.6554], ["Si", 0.5, 0.0651, 0.3278], ["Si", 0.5, 0.9349, 0.8278], ["Si", 0.5, 0.2782, 0.8158], ["Si", 0.5, 0.7218, 0.3158]]}, "notes_on_the_results": {"doubts": ["In HSE06 the program warned of a possible lower state, with a gap or unpaired spins, though true metals can get that warning too. None was searched for.", "In r²SCAN its bands' parts of the mean Hall coefficient for equal paths nearly cancel, so unequal scattering could change even its sign.", "In r²SCAN its ρλ differs 2.8-fold between directions, so a polycrystal's Hall coefficient can lie far from this mean."]}, "run_times": ["r²SCAN relaxation of the crystal, with a search for lower electronic states, in our DFT code (12 atoms): 390 s on 32 vCPUs (Intel Xeon).", "r²SCAN Fermi sheets at 295 K, with their orbits in a magnetic field, in our DFT code (12 atoms): 80 s on 16 vCPUs (AMD EPYC).", "r²SCAN Fermi sheets at 0 K, with their orbits in a magnetic field, in our DFT code, 2 runs (12 atoms): 57 to 194 s each on 16 vCPUs (Intel Xeon).", "PBEsol Fermi sheets at 295 K, with their orbits in a magnetic field, in our DFT code (12 atoms): 111 s on 16 vCPUs (Intel Xeon).", "LAK Fermi sheets at 295 K, with their orbits in a magnetic field, in our DFT code (12 atoms): 61 s on 16 vCPUs (AMD EPYC).", "HSE06 Fermi sheets at 295 K, with their orbits in a magnetic field, in our DFT code (12 atoms): 161 s on 16 vCPUs (AMD EPYC).", "r²SCAN with spin–orbit coupling Fermi sheets at 295 K, with their orbits in a magnetic field, in our DFT code, in which at least one calculation stopped for want of memory: 426 s on 16 vCPUs (AMD EPYC).", "r²SCAN with spin–orbit coupling Fermi sheets at 295 K, with their orbits in a magnetic field, in our DFT code (12 atoms): 219 s on 16 vCPUs (AMD EPYC).", "r²SCAN with spin–orbit coupling Fermi sheets at 295 K, for the sum over their triangles, in our DFT code, 2 runs (12 atoms): 433 to 2,053 s each on 16 vCPUs (Intel Xeon)."]}